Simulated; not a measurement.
{"film": "amorphous In–Ga oxide (In:Ga = 1:2)", "defect": "an oxygen vacancy", "series": "Oxygen vacancies in amorphous In–Ga oxide (In:Ga = 1:2), from site to site", "method": "Plane-wave PAW DFT in our DFT code, at the one k-point (¼, ¼, ¼) and at the film's own fixed lattice. r²SCAN found the structures, with the middle of a smooth cutoff at 330 eV in the searches and then at 540 eV. HSE06, DD-PBE0 and HISS are single points at those structures, at 510 eV. DD-PBE0 has 1/ε∞ = 0.284 of exact exchange, by the film's calculated ε∞, and HISS is a double range-separated hybrid. An even number of electrons was relaxed without spin, and then tested for a lower magnetic state in r²SCAN, but in the hybrids only at saddles with a narrow gap. \"HSE06, relaxed\" is no single point, but has each structure converged again in HSE06. At each charge DFT relaxed starting structures about the site, and for a full shell that stayed there a learned potential proposed more. The lowest form at the site was taken, which needn't be the lowest in the cell. Where hops were searched, it then settled, step by step, into any lower minimum that it reaches with its electrons kept, either over less than 0.2 eV or, if that minimum is no hop away, by a way no higher than its lowest hop. Values are for the settled form unless they say otherwise. A vacancy lies at that O site of the perfect film which is left over when all O are matched to those by the least movement, so it can move while trapped electrons stay on some of the same metals. An ionised one often settles at another site, and its main level then includes that move. Annealing, which wasn't done, would let an ionised one find lower sites and the glass close up further about it, and so raise its levels. A formation energy has the Fermi level at the conduction edge, counts O from ½O₂ and H from ½H₂ at rest, and has Kumagai and Oba's correction for a charge's images. A level (q/q′) is the Fermi level at which those charges tie. Levels are counted from the same method's conduction edge in the perfect cell, with its atoms at rest, so a negative one is in the gap and a positive one in the band. That edge is at Γ, from a 2×2×2 mesh. Electrons that spread over more than a quarter of the atoms are the band's, and give no value. Atoms' shares and charges, lengths and harmonic wavenumbers are r²SCAN's. A free energy adds the ideal gas and three modes for each atom that comes or goes, and no other change in the film's vibrations or edges. To see whether the glass itself had relaxed, each full shell's form was undone, with any missing O put back in the best of up to 25 holes. A form one hop away wasn't, and may include such a gain. It's the end of one of the lowest few hops, and others may end lower. In, Ga and Zn count as bonded to O within 2.65, 2.35 and 2.5 Å, and to H within 2.45, 2.2 and 2.25. A bond to O is broken or made if it passes that by 0.15 Å on both sides. Coordinates are in Å from the O, the vacant site, the H or the middle of two H.", "film's_making": "The film is modelled by 8 cubic, periodic and stoichiometric cells of 180 atoms, with no surface and no hydrogen of their own. A learned potential cooled each from a melt, at 10 K/ps from 1,900 to 700 K, at no pressure. r²SCAN relaxed the cells to zero pressure, though a cube keeps a shear stress of about 1 GPa, and aged them: it put a vacancy (neutral, and +2) or a proton at each O, or a hydride beside each metal atom, relaxed, undid that and relaxed again, and kept any form that was over 0.04 eV lower with no O–O or metal–metal bond. A wider search can still find lower ones. A sputtered or ALD film isn't made so, and its structure may differ.", "known_errors": "At 34 sites r²SCAN's search was repeated with twice the effort and another seed. Of their 60 forms, 49 kept their energy within 0.05 eV. Seven came out lower, by up to 0.4 eV (about 30% of r²SCAN's gap), and four higher, by up to 0.75. Forms in five compositions were relaxed again in cells eight times as large, in r²SCAN at the lower cutoff and with no new search. Some bare vacancies then gave their electrons to the band, and fell by 0.4 to 1.5 eV (30% of r²SCAN's gap or more), so the small cell can hold forms that a film wouldn't. They were all three neutral ones whose filled level lay within 0.3 eV of the conduction edge, three of 13 from there to 0.7, and seven of nine at +1 within 0.6, but none of 13 deeper forms. With electrons kept at the defect, 39 levels moved by 0.05 eV (root mean square; 4% of that gap), and 81 formation energies by 0.06, but 20 others, in which more than five atoms move over 0.5 Å, by 0.18 (15%). At the same structures, 16 r²SCAN levels differed in VASP by 0.04 eV, and 40 formation energies by 0.07 (root mean squares; 3 and 5% of the gap). From each method's conduction edge, 29 levels lay on average 0.57 eV higher in r²SCAN than in the RPA with G₀W₀'s edge, and 0.40 higher in HSE06 (19 and 14% of G₀W₀'s gap). DD-PBE0's and HISS's differed from the RPA's by 2 and 5% of it (root mean squares), though their gaps are 17% wider. Where the ionised vacancy barely stays at its site, how far it settles depends on the search. ", "lab_check": "We found no measured thermodynamic level or formation energy of this defect in an amorphous film, so those and their trends with composition are unchecked. In crystalline ZnO, each method makes the vacancy deep, with no stable +1 charge, as is observed. Its filled level's depth there was 32% (1.0 eV) less than its absorption peak's energy in HSE06, which misses our bar of 0.8 eV, and 9 to 11% less in DD-PBE0 and HISS. With no bar set, 53 neutral vacancies' filled levels in amorphous InGaZnO₄ were compared with the mean optical depths of states in two sorts of transistor, which were put down to vacancies only by comparison with DFT. On average HSE06's were 17 and 31% too shallow, DD-PBE0's 36 and 13% too deep, and HISS's within 15%. HSE06's gap of amorphous InGaZnO₄ is 21% under measured ones, and DD-PBE0's and HISS's are 8 to 9% over.", "cell": {"atoms": "In24 Ga48 O108", "side_Å": 13.02, "film's_density_g/cm³": 5.82}, "site": "cell 1, site 152 (InGa2), an O that was chosen at random, apart from its cell's others", "that_O_in_the_perfect_film": {"its_metals_(and_how_many_O_each_has)": "Ga at 1.81 Å (4 O), Ga at 1.83 Å (5 O), In at 2.15 Å (5 O)", "Bader_charge_e": -1.3, "electron's_potential_energy_over_the_mean_at_O_eV": 0.0, "atoms_within_3.5_Å_xyz": "O 0.00 0.00 0.00; Ga -0.11 0.40 1.76; Ga -1.40 -0.09 -1.18; In 1.94 0.82 -0.41; O -0.35 -1.36 -2.24; O 1.54 1.23 1.79; O -1.65 1.40 1.94; O 1.03 2.65 -0.68; O -2.23 -1.39 1.44; O 0.05 -1.08 2.88; O 2.05 0.09 -2.32; O -1.45 1.36 -2.42; O -3.12 0.67 -0.37; O -0.37 -3.23 0.07; O -2.68 -1.78 -1.22"}, "cell's_gap_eV": {"r²SCAN": 1.71, "HSE06": 2.76, "DD-PBE0": 3.79, "HISS": 3.72, "HSE06, relaxed": 2.85}, "calculated_static_permittivity_in_the_correction": 12.8, "charges": [{"charge": "+2", "starting_structures": "29, of which 3 went to another place or bonding", "film's_change": {"furthest_move": "O by 1.70 Å", "move_over_0.5_Å": "14 O, 2 In and 5 Ga", "bonds_broken": "6 In–O and 11 Ga–O", "bonds_made": "5 In–O and 6 Ga–O"}, "atoms_within_3.5_Å_xyz": "Ga -1.16 0.57 -1.23; O 0.14 1.82 -0.72; Ga 0.17 0.42 2.14; O -0.35 -0.91 -1.99; O 1.73 1.14 1.49; O -1.42 1.25 1.78; In 2.22 1.43 -0.59; O 0.20 -1.43 2.55; O -2.93 0.59 -0.39; O -2.24 -1.52 1.48; O -0.37 -3.19 0.09; Ga 0.57 -3.07 -1.53; Ga -3.09 0.13 1.64", "formation_energy_eV": {"r²SCAN": 3.89, "HSE06": 4.2, "DD-PBE0": 5.14, "HISS": 5.28, "HSE06, relaxed": 4.27}, "of_which_the_images'_correction_in_r²SCAN_eV": 0.18, "a_lower_form_one_hop_away": {"hop": "the vacancy moves", "barrier_in_r²SCAN_eV": 0.95, "formation_energy_eV": {"r²SCAN": 3.59, "HSE06": 3.81, "DD-PBE0": 4.74, "HISS": 4.88, "HSE06, relaxed": 3.86}}}, {"charge": "+1", "starting_structures": "6, of which 2 gave electrons to the conduction band", "trapped_electrons": {"of_the_highest_filled_level": "Ga with 3 O has 25% (and gains 0.44 e), Ga with 4 O has 14% (and gains 0.26 e)", "closest_of_those_metals": "Ga–Ga at 3.04 Å, against 3.25 in the perfect film"}, "film's_change": {"furthest_move": "O by 0.75 Å", "move_over_0.5_Å": "1 O", "bonds_broken": "1 In–O and 1 Ga–O", "bonds_made": "1 In–O and 1 Ga–O"}, "trapped_electrons'_Kohn–Sham_level_eV": {"r²SCAN": -1.38, "HSE06": -2.0, "DD-PBE0": -2.95, "HISS": -2.67, "HSE06, relaxed": -1.91}, "formation_energy_eV": {"r²SCAN": 4.87, "HSE06": 4.98, "DD-PBE0": 5.51, "HISS": 5.87, "HSE06, relaxed": 5.01}, "of_which_the_images'_correction_in_r²SCAN_eV": 0.12}, {"charge": "0", "starting_structures": "28, of which 2 gave electrons to the conduction band", "trapped_electrons": {"of_the_highest_filled_level": "Ga with 3 O has 12% (and gains 0.60 e), In with 3 O has 11% (and gains 0.66 e)", "closest_of_those_metals": "Ga–In at 2.49 Å, against 3.02 in the perfect film"}, "film's_change": {"furthest_move": "O by 1.46 Å", "move_over_0.5_Å": "4 O and 3 Ga", "bonds_broken": "1 In–O and 3 Ga–O", "bonds_made": "1 In–O and 3 Ga–O"}, "atoms_within_3.5_Å_xyz": "O -1.09 0.84 0.72; Ga 0.50 0.20 1.52; Ga -1.50 0.28 -1.04; In 2.07 0.62 -0.37; O -0.54 -1.05 -1.92; O 1.01 2.57 -0.53; O 0.19 -1.15 2.78; O 0.49 1.84 2.39; O 2.04 0.12 -2.32; O -2.38 -1.54 1.40; O -0.42 -3.15 0.13; Ga -0.94 2.80 1.26; O -1.57 1.57 -2.41; O -3.32 0.62 -0.48", "trapped_electrons'_Kohn–Sham_level_eV": {"r²SCAN": -1.7, "HSE06": -2.48, "DD-PBE0": -3.44, "HISS": -3.19, "HSE06, relaxed": -2.49}, "formation_energy_eV": {"r²SCAN": 3.84, "HSE06": 3.64, "DD-PBE0": 3.69, "HISS": 3.95, "HSE06, relaxed": 3.63}, "a_lower_form_one_hop_away": {"hop": "the vacancy moves", "barrier_in_r²SCAN_eV": 1.87, "formation_energy_eV": {"r²SCAN": 3.17, "HSE06": 2.85, "DD-PBE0": 2.89, "HISS": 3.16, "HSE06, relaxed": 2.83}}}], "level_(+2/0)_from_the_conduction_edge_eV": {"r²SCAN": -0.03, "HSE06": -0.28, "DD-PBE0": -0.73, "HISS": -0.66, "HSE06, relaxed": -0.32}, "that_level_with_the_lower_forms_one_hop_away_eV": {"r²SCAN": -0.21, "HSE06": -0.48, "DD-PBE0": -0.92, "HISS": -0.86, "HSE06, relaxed": -0.52}, "stable_charge_at_the_conduction_edge,_before_any_hop": {"r²SCAN": "0", "HSE06": "0", "DD-PBE0": "0", "HISS": "0", "HSE06, relaxed": "0"}, "those_methods_agree_on_it": true, "levels_with_every_charge_at_the_chosen_site_eV": {"(+2/+1)": {"r²SCAN": 0.98, "HSE06": 0.78, "DD-PBE0": 0.37, "HISS": 0.59, "HSE06, relaxed": 0.74}, "(+1/0)": {"r²SCAN": -1.03, "HSE06": -1.34, "DD-PBE0": -1.82, "HISS": -1.92, "HSE06, relaxed": -1.38}}, "correlation_energy_U_there,_the_second_electron's_level_less_the_first's_eV": {"r²SCAN": -2.02, "HSE06": -2.12, "DD-PBE0": -2.19, "HISS": -2.51, "HSE06, relaxed": -2.12}, "notes": ["At charge +2, the film doesn't go back once the defect is undone, but in r²SCAN stays 0.64 eV over where it began.", "At charge +1, the program warns of unconfirmed_state in HSE06, DD-PBE0, HISS and relaxed HSE06."], "note_on_the_runs": "A run of rough relaxations has up to four, with the time of all and the steps of the longest.", "run_times": ["rough r²SCAN relaxations of a search, in our DFT code, 6 runs (179 atoms): 143 to 375 s each on 8 vCPUs (AMD EPYC).", "relaxations with a learned potential, and not DFT, 2 runs (179 atoms): 7 s each on one shared H100.", "rough r²SCAN relaxations of a search, in our DFT code, 38 runs (179 to 180 atoms): 89 to 2,548 s each on 4 vCPUs (AMD EPYC, Intel Xeon).", "r²SCAN relaxation and single point, in our DFT code, 5 runs (179 to 180 atoms): 298 to 2,367 s each on 8 vCPUs (Intel Xeon).", "single points in HSE06, DD-PBE0, HISS, with the search for lower states, in our DFT code, 3 runs (179 atoms): 41 to 222 s each on one H100.", "HSE06 relaxation and single point, in our DFT code, 3 runs (179 atoms): 25 to 87 s each on one H100.", "the molecule O₂ in each method, in our DFT code (2 atoms): 44 s on one H200.", "r²SCAN force constants by finite differences, in our DFT code (180 atoms): 188 s on 8 vCPUs (AMD EPYC).", "rough r²SCAN relaxations of a search, in our DFT code (180 atoms): 9 s on one H200.", "r²SCAN relaxation and single point, in our DFT code (180 atoms): 16 s on one H200.", "single points in HSE06, DD-PBE0, HISS, with the search for lower states, in our DFT code (180 atoms): 53 s on one H200.", "HSE06 relaxation and single point, in our DFT code (180 atoms): 28 s on one H200.", "single points in r²SCAN, HSE06, DD-PBE0, HISS, with the search for lower states, in our DFT code (180 atoms): 131 s on one H200.", "single points in HSE06, with the search for lower states, in our DFT code (180 atoms): 37 s on one H200."]}